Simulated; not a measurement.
{"series": "Core levels of the products of the adsorption of chlorinating gases on bare Ge(100), with buckled dimers (p(2×2))", "what_changes": "the gas", "about": "These values are gathered from the members' own records, and the series may have further members that aren't given here. A pair of members is compared in the methods that have both. The methods disagree on it if two put it in opposite orders, each by more than any stated margin, and it's otherwise too close to tell if one is within that margin. Signs are counted likewise. A percentage is null where the mean size is within the margin. Agreement between methods doesn't show that they're right.", "quantities": [{"quantity": "Cl 2p3/2 binding energy from the clean face's vacuum level, in eV", "methods_and_checks": ["Plane-wave PAW DFT in VASP 6.6.1, as the difference of total energies with and without a core hole, corrected on a surface for the hole's periodic images. Each functional takes the same structure, which r²SCAN+rVV10 in our DFT code relaxed, mostly from a learned potential's proposal. Each element's binding energies are tied to one measured line, so the functionals' agreement on their size shows little, and it's their changes between members that test them. The runs have a frozen core, and on our test molecules r²SCAN's 2p shifts of Al, Si, P and S were on average 6 to 7% larger than all-electron PySCF's, by up to 0.6 eV, and some metals' were off by as large a share or more. A small shift whose initial- and final-state parts nearly cancel can be off by a larger one. A member with unlike atoms of an element gives the sort that its note names. Unless the quantity names an element, that atom can be of another element from one member to the next, as the one that binds comes first. Outside metals each face has its own zero, its vacuum level, so a change of binding energy between faces includes that of their potentials, and spectra wouldn't show it as it stands. Members can differ in their site and coverage, and their own records have the known errors."], "members": [{"member": "HCl", "note": "2p3/2 of Cl, bonded to Ge of the surface", "r²SCAN": 203.09, "HSE06": 203.04, "PBEsol": 203.08}, {"member": "Cl2", "note": "2p3/2 of Cl, bonded to Ge of the surface", "r²SCAN": 203.08, "HSE06": 203.03, "PBEsol": 203.07}, {"member": "BCl3", "note": "2p3/2 of Cl, bonded to Ge of the surface; its sort is unchecked against measurements", "r²SCAN": 203.08, "HSE06": 203.03, "PBEsol": 203.06}], "agreement": {"margin": 0.1, "all methods": {"on_each_member's_sign": {"agree": 3, "disagree": 0}, "on_each_pair's_order": {"agree": 0, "disagree": 0, "too_close_to_tell": 3}}, "HSE06 against r²SCAN": {"on_each_member's_sign": {"agree": 3, "disagree": 0}, "on_each_pair's_order": {"agree": 0, "disagree": 0, "too_close_to_tell": 3}, "mean_difference": -0.05, "mean_absolute_difference_as_percent_of_the_mean_size": 0.0, "mean_absolute_difference_in_changes_between_members_as_percent_of_their_mean_size": null}, "PBEsol against r²SCAN": {"on_each_member's_sign": {"agree": 3, "disagree": 0}, "on_each_pair's_order": {"agree": 0, "disagree": 0, "too_close_to_tell": 3}, "mean_difference": -0.0133, "mean_absolute_difference_as_percent_of_the_mean_size": 0.0, "mean_absolute_difference_in_changes_between_members_as_percent_of_their_mean_size": null}}}, {"quantity": "shift of the named atom's line from the free molecule's, in eV", "methods_and_checks": ["Plane-wave PAW DFT in VASP 6.6.1, as the difference of total energies with and without a core hole, corrected on a surface for the hole's periodic images. Each functional takes the same structure, which r²SCAN+rVV10 in our DFT code relaxed, mostly from a learned potential's proposal. Each element's binding energies are tied to one measured line, so the functionals' agreement on their size shows little, and it's their changes between members that test them. The runs have a frozen core, and on our test molecules r²SCAN's 2p shifts of Al, Si, P and S were on average 6 to 7% larger than all-electron PySCF's, by up to 0.6 eV, and some metals' were off by as large a share or more. A small shift whose initial- and final-state parts nearly cancel can be off by a larger one. A member with unlike atoms of an element gives the sort that its note names. Unless the quantity names an element, that atom can be of another element from one member to the next, as the one that binds comes first. Outside metals each face has its own zero, its vacuum level, so a change of binding energy between faces includes that of their potentials, and spectra wouldn't show it as it stands. Members can differ in their site and coverage, and their own records have the known errors."], "members": [{"member": "HCl", "note": "2p3/2 of Cl, bonded to Ge of the surface; counted from free HCl's Cl bonded to H", "r²SCAN": -4.3, "HSE06": -4.35, "PBEsol": -4.31}, {"member": "Cl2", "note": "2p3/2 of Cl, bonded to Ge of the surface; counted from free Cl2's Cl bonded to Cl", "r²SCAN": -4.84, "HSE06": -4.87, "PBEsol": -4.84}, {"member": "BCl3", "note": "1s of B in BCl2, bonded to 2 Cl, and to Ge of the surface; counted from free BCl3's B bonded to 3 Cl; its own record has a doubt; its sort is unchecked against measurements. Its energy was slow to settle, probably as electrons drifted into a level that the hole pulls down, so every functional's value may include some or all of that transfer.", "r²SCAN": -4.07, "HSE06": -4.0, "PBEsol": -3.94}], "agreement": {"margin": 0.1, "all methods": {"on_each_member's_sign": {"agree": 3, "disagree": 0}, "on_each_pair's_order": {"agree": 3, "disagree": 0}}, "HSE06 against r²SCAN": {"on_each_member's_sign": {"agree": 3, "disagree": 0}, "on_each_pair's_order": {"agree": 3, "disagree": 0}, "mean_difference": -0.00333, "mean_absolute_difference_as_percent_of_the_mean_size": 1.1, "mean_absolute_difference_in_changes_between_members_as_percent_of_their_mean_size": 15.6}, "PBEsol against r²SCAN": {"on_each_member's_sign": {"agree": 3, "disagree": 0}, "on_each_pair's_order": {"agree": 3, "disagree": 0}, "mean_difference": 0.04, "mean_absolute_difference_as_percent_of_the_mean_size": 1.1, "mean_absolute_difference_in_changes_between_members_as_percent_of_their_mean_size": 18.2}}}, {"quantity": "shift from the substrate's own line, of a surface atom that the species has changed, in eV", "methods_and_checks": ["Plane-wave PAW DFT in VASP 6.6.1, as the difference of total energies with and without a core hole, corrected on a surface for the hole's periodic images. Each functional takes the same structure, which r²SCAN+rVV10 in our DFT code relaxed, mostly from a learned potential's proposal. Each element's binding energies are tied to one measured line, so the functionals' agreement on their size shows little, and it's their changes between members that test them. The runs have a frozen core, and on our test molecules r²SCAN's 2p shifts of Al, Si, P and S were on average 6 to 7% larger than all-electron PySCF's, by up to 0.6 eV, and some metals' were off by as large a share or more. A small shift whose initial- and final-state parts nearly cancel can be off by a larger one. A member with unlike atoms of an element gives the sort that its note names. Unless the quantity names an element, that atom can be of another element from one member to the next, as the one that binds comes first. Outside metals each face has its own zero, its vacuum level, so a change of binding energy between faces includes that of their potentials, and spectra wouldn't show it as it stands. Members can differ in their site and coverage, and their own records have the known errors."], "members": [{"member": "HCl", "note": "3d5/2 of surface Ge bonded to 3 Ge, and to Cl of the species", "r²SCAN": 0.44, "HSE06": 0.46, "PBEsol": 0.39}, {"member": "Cl2", "note": "3d5/2 of surface Ge bonded to 3 Ge, and to Cl of the species", "r²SCAN": 0.44, "HSE06": 0.47, "PBEsol": 0.4}, {"member": "BCl3", "note": "3d5/2 of surface Ge bonded to 3 Ge, and to B of the species; its sort is unchecked against measurements", "r²SCAN": 0.02, "HSE06": 0.05, "PBEsol": 0.01}], "agreement": {"margin": 0.1, "all methods": {"on_each_member's_sign": {"agree": 2, "disagree": 0, "too_close_to_tell": 1}, "on_each_pair's_order": {"agree": 2, "disagree": 0, "too_close_to_tell": 1}}, "HSE06 against r²SCAN": {"on_each_member's_sign": {"agree": 2, "disagree": 0, "too_close_to_tell": 1}, "on_each_pair's_order": {"agree": 2, "disagree": 0, "too_close_to_tell": 1}, "mean_difference": 0.0267, "mean_absolute_difference_as_percent_of_the_mean_size": 8.9, "mean_absolute_difference_in_changes_between_members_as_percent_of_their_mean_size": 2.4}, "PBEsol against r²SCAN": {"on_each_member's_sign": {"agree": 2, "disagree": 0, "too_close_to_tell": 1}, "on_each_pair's_order": {"agree": 2, "disagree": 0, "too_close_to_tell": 1}, "mean_difference": -0.0333, "mean_absolute_difference_as_percent_of_the_mean_size": 11.1, "mean_absolute_difference_in_changes_between_members_as_percent_of_their_mean_size": 9.5}}}]}